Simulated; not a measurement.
{"formula": "NiSb2O6", "space_group": "P321", "property": "band gap", "method": {"name": "HSE06, without phonons or spin–orbit coupling, but for the values that name the coupling", "program": "dft", "known_error": "In our tests on 44 magnetic insulators of 3d metals, HSE06 missed the measured gap, mostly an edge of absorption, by 0.7 eV on average, and was usually too wide."}, "notes": ["That is with the moments along c, and is only an estimate, since a magnet's band edges may be other states in the two methods.", "Coordinates of k are in the reciprocal axes of the conventional cell.", "The remaining notes are on the crystal's structure and ground state.", "r²SCAN+U can choose the wrong magnetic order, or give one to a crystal that really has none."], "caution": "The crystal's structure or ground state is in some doubt; see the notes after the results.", "structure": {"cell": {"a": 8.682, "c": 4.467}, "sites": [["Ni", "1a", 0, 0, 0], ["Ni", "2d", "1/3", "2/3", 0.4962], ["Sb", "3e", 0.3512, 0, 0], ["Sb", "3f", 0.6855, 0, 0.5], ["O", "6g", 0.1047, 0.2274, 0.2372], ["O", "6g", 0.1059, 0.5659, 0.2543], ["O", "6g", 0.2163, 0.439, 0.7389]], "relaxed_in": "r²SCAN+U (U = 2.4 eV on Ni)", "starting_structure": "a calculated one from the Alexandria database"}, "values": {"band_gap_eV": 1.8, "gap_type": "direct", "valence_top_at": "Γ", "conduction_bottom_at": "Γ", "least_direct_gap_eV": 1.8, "band_gap_with_spin_orbit_eV": 1.8, "sizes_of_the_largest_moments_within_atomic_spheres_μB": {"Ni": 1.71}}, "measured": ["Measured on NiSb2O6 (tetragonal trirutile, P42/mnm): band gap 3.2 eV (powder, nanostructure, UV-vis absorption).", "Measured on Ni(SbO3)2 (P42/mnm): ordered moment 1.6 μB (for Ni, 1.5 K, neutron powder diffraction)."], "ground_state": {"method": "r²SCAN+U", "program": "dft", "energy_above_hull_meV_per_atom": 60, "band_gap_eV": 0.92, "band_gap_with_spin_orbit_eV": 0.92, "magnetic_order": "ferrimagnetic", "kind_of_order_is_decided_in_this_method": false}, "notes_on_the_results": {"notes": ["Both edges belong to the majority spin.", "The valence bands are as high at a point near k = (0, 0, 0.1), to within 0.01 eV.", "Spin–orbit coupling doesn't change the gap in r²SCAN+U on this structure, and so is taken not to change HSE06's.", "The remaining notes are on the crystal's structure and ground state.", "The crystal lies 60 meV per atom above another structure of this formula, one from the Materials Project in space group P4_2/mnm.", "The magnetic order is undecided, since the lowest states are too close to rank with confidence."]}, "run_times": {"this_property": ["HSE06 single point with band energies (27 atoms, 36 k-points, bands at 4 k-points, spin-polarised): 1.9 min on 16 vCPUs (AMD EPYC)."]}}